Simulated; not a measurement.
{"formula": "MgSnO3", "space_group": "R-3", "property": "self-trapping of a carrier as a small polaron", "of": {"carrier": "electron"}, "method": {"name": "r²SCAN supercell at one k-point, searched from several distortions in PBEsol, with the carrier's self-interaction avoided by taking its energy from an orbital of the distorted, neutral cell and its forces from a run with a twentieth of it, and corrected for the cell's size", "program": "VASP 6.6.1, with our DFT code for the permittivities, and pydefect 0.10.1 for the correction", "known_error": "In 34 cases in oxides and halides, of which only three were free holes, it agreed with measurement on whether a carrier traps itself."}, "notes": ["A starting distortion around a single atom was calculated for Sn, and for no other element.", "The values leave out spin–orbit coupling.", "The remaining notes are on the crystal's structure and ground state.", "The gap in r²SCAN is typically 20 to 30% too narrow, by our tests."], "values": {"trapping_energy_eV": 0.0}, "structure": {"cell": {"a": 5.265, "c": 14.102}, "sites": [["Mg", "6c", 0, 0, 0.1435], ["Sn", "6c", 0, 0, 0.3523], ["O", "18f", 0.0056, 0.3031, 0.2512]], "relaxed_in": "r²SCAN", "starting_structure": "a calculated one from the Materials Project"}, "ground_state": {"method": "r²SCAN", "program": "our DFT code", "energy_above_hull_meV_per_atom": 9, "magnetic_order": "none"}, "notes_on_the_results": {"notes": ["The supercell has 80 atoms, and its images lie 10.5 Å apart. In that cell, at one mean-value k-point, away from Γ, VASP relaxed two starting distortions with PBEsol, in which none bound the electron, and then the likeliest that hadn't stayed localised with r²SCAN. In r²SCAN, at that k-point, the undistorted cell's lowest empty orbital is 57% on O, 37% on Sn and 6% on Mg, counting only what lies within spheres about the atoms, which would miss much of it if it is s-like. The electron's level is the energy of the lowest empty orbital of the distorted, neutral cell.", "A localised electron is only metastable, and costs 0.66 eV more than a free one at the conduction-band bottom. So the trapping energy is given as 0. Its level lies 0.49 eV below that edge, and the distortion costs 1.15 eV.", "32% of its orbital is on one Sn, with 31% in all on three O nearby. The Sn's 6 bonds to O, of 2.04 to 2.13 Å, lengthen by between 0.09 and 0.13 Å.", "These energies already include pydefect's correction for the cell's small size, mostly for the ions' polarisation beyond it. It lowers the electron's energy by 0.35 eV and deepens its level by 0.71 eV, but those parts depend on the supercell, and only the totals belong to the crystal. The correction uses a high-frequency permittivity of 3.3 to 3.7 by axis, and a static permittivity of 9.7 to 10.4 by axis."]}, "run_times": {"this_property": ["Our DFT code, r²SCAN single point (10 atoms, 98 k-points): 7 s on 4 vCPUs (Intel Xeon Platinum 8259CL).", "Our DFT code, r²SCAN DFPT Γ-point phonons, permittivity and Born charges with their ground state (10 atoms, 98 k-points, further k-points of its own for the field's response): 9 s on 16 vCPUs (AMD EPYC).", "pydefect, finite-size charge corrections, 2 runs: 3 to 6 s each on 4 vCPUs (AMD EPYC)."]}}